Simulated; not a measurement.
{"formula": "Ca2Co2RhIr2B4", "space_group": "Fmmm", "property": "optical response and colour of a metal", "method": {"name": "r²SCAN", "program": "dft", "known_error": "In our tests on 21 metals, its reflectance near 633 nm missed the measured one by 4 percentage points in the median, but by 19 to 28 in copper, TiN and AuAl₂, and in an earlier test by 38 in VN."}, "notes": ["The spectrum is that of independent particles, without local fields or spin–orbit coupling. The free electrons' damping isn't calculated, but taken as 0.1 eV. The transitions between bands are smeared by 0.1 eV, and their lifetimes, which would smooth peaks and dips, are left out.", "A reflectance is a flat surface's at normal incidence, and the colour is that of its mirror reflection in daylight. They and ε are means over polarisations. The film is free-standing and has that mean ε, and the sunlight is AM1.5G. The sphere is far smaller than the wavelength, and a value for a range is a mean over photon energy.", "The lowest plasmon is taken as the first energy at which ε₁ rises through zero with an ε₂ under 2, or under 5 if that zero is sharp. The strongest peak of energy loss can lie far higher. Over 8 eV ε₁ often grazes zero, so the plasmon can be many eV wide, and another zero could have counted. Its energy hasn't been tested against measurement.", "The remaining notes are on the crystal's structure and ground state.", "r²SCAN puts the magnetic metals Cr, Fe and Co too low in energy beside many of their compounds, so one that has been made can seem unstable, most of all where that element is among its competing phases."], "structure": {"cell": {"a": 5.371, "b": 9.786, "c": 10.927}, "sites": [["Ca", "8i", 0, 0, 0.3563], ["Co", "8e", 0.25, 0.25, 0], ["Rh", "4a", 0, 0, 0], ["Ir", "8f", 0.25, 0.25, 0.25], ["B", "16m", 0, 0.1678, 0.1233]], "relaxed_in": "r²SCAN", "starting_structure": "a calculated one from the Open Quantum Materials Database"}, "values": {"unscreened_plasma_energy_of_free_electrons_eV": 3.12, "least_unscreened_plasma_energy_over_polarisations_eV": 2.87, "polarisation_of_plasmon_and_onset": "along a", "lowest_plasmon_eV": 15.13, "interband_onset_eV": null, "reflectance_percent": {"450 nm": 40, "550 nm": 45, "633 nm": 46, "650 nm": 47}, "permittivity_at_633_nm": {"ε1": 1.1, "ε2": 14}, "interband_ε2": {"0.5 eV": 24, "0.75 eV": 24, "1 eV": 26, "1.25 eV": 27, "1.5 eV": 22, "2 eV": 13, "3 eV": 10, "5 eV": 8.5}, "colour_CIELAB": {"L*": 72, "a*": -1, "b*": 5, "C*": 5}, "sunlight_absorbed_by_an_opaque_piece_percent": 50, "daylight_through_a_10_nm_film_percent": 33, "width_of_hyperbolic_range_eV": 0.0, "absorption_of_a_small_sphere_in_water_um2_per_um3": {"400 to 700 nm": 18, "700 to 1350 nm": 6.0}, "mean_interband_ε2_from_800_to_2500_nm": 25}, "ground_state": {"method": "r²SCAN", "program": "dft", "energy_above_hull_meV_per_atom": 56, "magnetic_order": "none"}, "notes_on_the_results": {"notes": ["The free electrons' plasma energy is 3.12 eV (3.3 along a, 2.9 along b and 3.1 along c). The plasmon is given for light polarised along a, where the crystal conducts best. That polarisation's ε₁ first rises through zero at 0.64 eV, but with an ε₂ of 22 that is too damped to count as a plasmon. The lowest zero that is sharp, or has little loss, is the plasmon at 15.13 eV.", "Up to 8 eV, the mean ε₂ of the transitions between bands has a local peak of 9.7 at 4.5 eV. For light polarised along a, the ε₂ of the transitions between bands is already over 1 at 0.3 eV, the lowest energy that is looked at, so no onset is given. A clear window, in which it stays under 1 just above the plasmon, is looked for only where the plasmon lies under 5 eV.", "At 633 nm, by axis, ε is 2.7 + 12i along a, 1.9 + 12i along b and −1.4 + 17i along c. Depending on the polarisation, it reflects 41% along a, 43% along b and 53% along c, a contrast of 12 points.", "The absorption of a small sphere of it in water has no strong, clear peak between 0.5 and 5 eV, but rises to 46 μm² per μm³ by 5 eV. The sphere's plasmon needs ε₁ near −3.5 and a small ε₂.", "From 5.93 eV to 7.15 eV, ε₁ is negative for one polarisation and positive for another, and that is the widest of several such stretches. But to count as hyperbolic it has to be larger in size than ε₂ in both, and no such range is 0.05 eV wide. Within that stretch it comes nearest at 6.88 eV, where ε is −0.76 + 5.9i along a, 1.2 + 6.6i along b and 0.13 + 6.0i along c."]}, "run_times": {"this_property": ["r²SCAN single point with independent-particle optics (11 atoms, 8×8×8 k-mesh, 140 bands, k·p interpolation between the k-points): 4.1 min on 4 vCPUs (Intel Xeon)."]}}